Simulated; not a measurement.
{"material": "amorphous Y₆₂Ta₃₂Al₆ oxide", "family": "amorphous high-κ oxides", "design": {"base": "Y", "second": "Ta", "second_percent": 32, "third": "Al", "third_percent": 6, "fourth": null, "fourth_percent": 0, "nitrogen": 0}, "nominal_atomic_percent": {"Al": 2.13, "O": 64.54, "Ta": 11.35, "Y": 21.99}, "method": "One cell of this glass, which learned potentials quenched from the melt and DFT then relaxed. One cell's values scatter about the glass's. Springs kept the hot anions from pairing. So fast a quench leaves more disorder than a real glass has, and the composition may really crystallise or unmix. VASP then calculated the cells in r²SCAN+rVV10 at one k-point, without spin. A cell counts as relaxed if no force is over 0.15 eV/Å. A learned potential proposes how the ions follow a strain or a field, and directions in which it slides are pinned. That can leave one cell's modulus a fifth too high. The moduli are Voigt's averages, an upper bound. Neighbours are counted within 1.32 times the cation's usual distance to its three nearest anions, and their means are over the cations. The mean bond length averages each kind of bond's median. The formation energy is from the elements' crystals and molecules, whose runs had their own cutoff and k-meshes, with no correction. The electrons' responses are plain r²SCAN's. The spectrum is of independent electrons on a finer mesh, with the empty bands raised by HSE06's shift. Tauc's line is fitted where α is 30,000 to 200,000 per cm, and no gap is given where it ends well below the cells' lowest transitions. The index is at 633 nm, from ε∞ in a finite field, with that spectrum's dispersion.", "check_against_measurements": {"summary": "Against measurements on dense films and bulk glasses of oxides and oxynitrides, this method's mean error, and its root-mean-square error in a change, were: density 1% low and 5% (45 cases); Young's modulus 18% low and 21% (29 cases); index 1% high and 3% (34 cases); dielectric constant κ 3% low and 37% (76 cases); Tauc gap 13% low and 23% (31 cases, and 1 with no value). Over amorphous materials of all sorts, they were 1% high and 2% for 50 bond lengths, and 1% high and 13% for 53 coordination numbers. No formation energy or thermal conductivity was compared.", "properties": {"density": {"bar": "met", "least_change_taken_as_resolved": "12%"}, "Young's modulus": {"bar": "missed, with an error in a change of 21% (23% among films), against a bar of 11% and 64% for predicting no change", "least_change_taken_as_resolved": "26%"}, "refractive index": {"bar": "missed, with an error in a change of 4.1% among films, against a bar of 3.5% and 19% for predicting no change", "least_change_taken_as_resolved": "7%"}, "dielectric constant κ": {"bar": "missed, with an error in a change of 37% (45% among films), against a bar of 15% and 90% for predicting no change", "least_change_taken_as_resolved": "57%"}, "Tauc gap": {"bar": "missed, with an error in a change of 23%, against a bar of 9% and 39% for predicting no change", "least_change_taken_as_resolved": "26%"}, "mean bond length": {"bar": "missed, with an error in a change of 2.7% among films, against a bar of 2% and 22% for predicting no change", "least_change_taken_as_resolved": "4%"}, "mean coordination number": {"bar": "missed, with an error in a change of 13% (15% among films), against a bar of 10% and 69% for predicting no change", "least_change_taken_as_resolved": "17%"}}}, "atoms_in_the_cell": {"Al": 2, "O": 66, "Ta": 12, "Y": 22}, "density_g_per_cm3": 6.209, "youngs_modulus_gpa": 99.253, "mean_coordination": 6.278, "mean_bond_length_angstrom": 2.184, "formation_energy_ev_per_atom": -3.574, "bulk_modulus_gpa": 90.703, "shear_modulus_gpa": 37.664, "failures": [], "structure_from_the_learned_potential": {"cubic_cell_side_angstrom": 11.29, "positions_angstrom": {"Al": [[4.129, 10.815, 2.079], [4.304, 11.234, 5.325]], "O": [[6.814, 2.973, 0.14], [3.565, 4.77, 5.254], [7.497, 10.571, 7.73], [5.533, 3.256, 5.248], [0.993, 5.263, 6.786], [8.792, 11.146, 5.418], [11.039, 2.117, 3.868], [3.497, 9.207, 2.465], [0.268, 4.835, 10.407], [4.564, 9.937, 0.202], [6.59, 8.067, 1.475], [2.028, 9.403, 10.704], [3.344, 9.89, 5.852], [2.024, 6.006, 1.226], [2.426, 2.496, 4.844], [9.732, 3.095, 6.717], [9.026, 3.934, 9.834], [10.45, 6.452, 4.779], [6.032, 10.824, 5.344], [9.717, 6.163, 8.4], [8.185, 6.246, 10.987], [10.784, 10.232, 11.067], [1.703, 0.655, 9.791], [8.225, 4.767, 2.847], [9.591, 0.925, 9.348], [9.487, 7.341, 2.523], [3.79, 0.336, 3.673], [2.127, 2.996, 7.38], [6.675, 5.768, 7.973], [8.343, 10.044, 0.717], [7.657, 4.832, 5.517], [9.545, 11.043, 2.952], [7.411, 2.302, 8.376], [4.095, 10.472, 8.842], [4.382, 1.192, 6.612], [0.565, 2.551, 1.109], [4.45, 1.459, 10.118], [7.789, 2.253, 3.61], [5.715, 8.275, 6.696], [7.075, 0.425, 10.323], [8.543, 8.053, 6.351], [1.284, 7.887, 8.533], [5.428, 5.185, 11.022], [3.437, 7.223, 4.383], [4.608, 6.703, 1.845], [2.684, 3.949, 10.555], [11.161, 0.851, 6.225], [10.789, 7.435, 10.862], [1.467, 7.914, 5.934], [1.41, 5.482, 3.926], [4.041, 7.469, 9.723], [10.364, 9.276, 8.563], [7.265, 8.876, 4.254], [0.921, 11.016, 3.361], [5.935, 10.737, 2.152], [4.417, 4.057, 7.656], [9.278, 1.893, 0.523], [10.927, 4.914, 1.844], [10.994, 9.504, 5.121], [5.562, 4.004, 2.498], [2.868, 3.52, 1.83], [6.847, 8.893, 10.073], [3.117, 0.61, 1.08], [6.108, 6.146, 4.042], [3.421, 6.478, 7.159], [0.711, 8.087, 2.584]], "Ta": [[2.176, 6.204, 5.624], [9.798, 5.696, 10.168], [3.289, 11.253, 10.419], [0.383, 8.784, 9.911], [11.179, 6.449, 3.008], [3.707, 2.952, 6.241], [7.15, 9.354, 6.21], [1.407, 4.31, 0.64], [8.027, 2.145, 10.368], [10.673, 11.257, 4.587], [6.515, 9.621, 0.519], [6.831, 3.849, 3.989]], "Y": [[11.181, 1.102, 10.822], [8.299, 6.806, 4.373], [5.724, 0.691, 8.435], [6.696, 5.727, 1.4], [0.43, 3.029, 5.885], [9.73, 3.006, 2.368], [5.225, 8.133, 3.431], [3.601, 5.246, 3.017], [3.388, 8.614, 7.779], [5.403, 5.754, 6.272], [8.285, 4.363, 7.638], [4.621, 3.245, 0.268], [2.507, 4.842, 8.537], [10.737, 7.83, 6.808], [3.295, 7.816, 0.485], [6.104, 6.766, 9.7], [7.466, 0.037, 3.632], [1.954, 1.651, 2.886], [9.159, 1.101, 7.201], [10.17, 9.327, 1.773], [1.996, 9.241, 4.196], [8.688, 10.171, 9.734]]}}, "structure_relaxed_by_dft": {"cubic_cell_side_angstrom": 11.189, "positions_angstrom": {"Al": [[4.125, 10.832, 2.033], [4.267, 0.097, 5.283]], "O": [[6.681, 2.585, 0.297], [3.546, 4.867, 5.318], [7.549, 10.36, 7.63], [5.604, 3.452, 5.503], [0.887, 5.395, 6.7], [8.73, 11.04, 5.316], [11.007, 2.205, 3.91], [3.511, 9.254, 2.513], [0.243, 4.673, 10.255], [4.446, 9.793, 0.185], [6.468, 8.014, 1.53], [2.056, 9.253, 10.318], [3.235, 9.956, 5.757], [1.791, 5.91, 1.339], [2.481, 2.601, 4.919], [9.672, 3.021, 6.803], [8.808, 3.768, 9.834], [10.509, 6.419, 4.577], [5.994, 10.833, 5.318], [9.53, 5.953, 8.374], [8.046, 6.137, 10.954], [10.75, 9.959, 11.053], [1.688, 0.616, 9.659], [8.169, 4.748, 2.84], [9.504, 0.725, 9.339], [9.551, 7.241, 2.362], [3.877, 0.527, 3.606], [2.084, 3.172, 7.457], [6.652, 5.833, 7.974], [8.299, 9.824, 0.732], [7.75, 4.963, 5.504], [9.437, 0.225, 2.78], [7.342, 2.131, 8.335], [4.103, 10.265, 8.688], [4.339, 1.298, 6.617], [0.597, 2.44, 1.128], [4.455, 1.397, 9.86], [7.749, 2.307, 3.753], [5.799, 8.19, 6.101], [6.986, 0.179, 10.233], [8.61, 7.979, 6.184], [1.174, 7.392, 8.561], [5.465, 4.932, 11.024], [3.271, 7.267, 4.254], [4.478, 6.658, 1.829], [2.676, 3.932, 10.465], [11.144, 0.766, 6.129], [10.652, 7.186, 10.814], [1.341, 8.011, 5.954], [1.438, 5.37, 3.891], [3.652, 6.942, 9.834], [10.342, 9.053, 8.45], [7.409, 8.97, 4.0], [0.98, 11.071, 3.199], [5.906, 10.783, 2.004], [4.339, 4.33, 7.757], [9.236, 1.82, 0.508], [10.749, 4.774, 1.719], [10.722, 9.444, 4.355], [5.507, 3.929, 2.632], [2.866, 3.509, 1.811], [6.694, 8.67, 9.978], [3.171, 0.714, 0.978], [6.074, 6.12, 3.976], [3.414, 6.719, 7.022], [0.878, 8.056, 2.317]], "Ta": [[2.15, 6.278, 5.537], [9.624, 5.507, 10.161], [3.303, 11.125, 10.251], [0.332, 8.53, 9.851], [0.069, 6.353, 2.747], [3.671, 3.112, 6.416], [7.28, 9.322, 5.962], [1.348, 4.169, 0.608], [7.921, 1.951, 10.325], [10.57, 0.139, 4.398], [6.442, 9.535, 0.484], [6.801, 3.913, 4.083]], "Y": [[11.108, 0.933, 10.812], [8.383, 6.778, 4.211], [5.744, 0.513, 8.236], [6.602, 5.686, 1.475], [0.459, 3.097, 5.94], [9.591, 2.894, 2.386], [5.207, 8.126, 3.488], [3.597, 5.158, 3.045], [2.942, 8.723, 7.636], [5.422, 5.88, 6.259], [8.067, 4.212, 7.614], [4.534, 3.057, 0.259], [2.453, 5.255, 8.682], [10.618, 7.284, 6.854], [3.052, 7.778, 0.679], [5.818, 6.586, 9.717], [7.351, 0.166, 3.532], [2.027, 1.772, 2.95], [9.189, 0.983, 7.191], [10.1, 9.325, 1.972], [1.892, 9.231, 4.092], [8.605, 9.86, 9.637]]}}, "run_times": ["melt and quench on the learned potential PET-MAD-S 1.6 (with VASP's single points, to correct its pressure), 6 runs (96 to 102 atoms): 8,175 to 9,013 s each on 4 vCPUs (AMD EPYC).", "r²SCAN+rVV10 relaxation in VASP, 6 runs (96 to 102 atoms): 281 to 2,901 s each on 16 vCPUs (AMD EPYC, Intel Xeon).", "r²SCAN response to a field in VASP, 4 runs (96 to 102 atoms): 1,045 to 1,536 s each on 16 vCPUs (AMD EPYC, Intel Xeon).", "r²SCAN+rVV10 force constants in VASP, 4 runs (96 to 102 atoms): 455 to 804 s each on 16 vCPUs (AMD EPYC, Intel Xeon).", "r²SCAN+rVV10 elastic constants in VASP, 6 runs (96 to 102 atoms): 1,010 to 1,914 s each on 16 vCPUs (AMD EPYC).", "HSE06 levels in VASP, 4 runs (96 to 102 atoms): 233 to 530 s each on 16 vCPUs (AMD EPYC).", "r²SCAN optical spectrum in VASP, 4 runs (96 to 102 atoms): 833 to 900 s each on 16 vCPUs (AMD EPYC, Intel Xeon)."]}